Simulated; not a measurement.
{"formula": "PtAg3", "space_group": "P4/mmm", "property": "plasma frequency and Fermi velocity", "method": {"name": "r²SCAN", "program": "The DFT code and BoltzTraP2 26.3.1", "known_error": "In our tests on 28 metals, its plasma frequencies missed the measured ones by 13% in the median and were mostly too high, most of all in the magnets Fe and FeSn, at 1.7 and 2.6 times the measured."}, "notes": ["BoltzTraP2 interpolated the bands from 288 irreducible k-points. The sums over the Fermi surface are at 300 K, without spin–orbit coupling. The plasma frequency is Drude's, unscreened. All electrons are taken to have one mean free path λ, which isn't calculated. Correlations that make electrons heavier are left out."], "caution": "The crystal's structure or ground state is in some doubt; see the notes after the results.", "values": {"plasma_frequency_eV": 7.22, "rms_fermi_velocity_1e5_m_per_s": 9.95, "resistivity_times_mean_free_path_1e-16_ohm_m2": 9.78, "lowest_plasma_frequency_eV": 6.44, "highest_plasma_frequency_eV": 7.59, "resistivity_times_mean_free_path_along_best_axis_1e-16_ohm_m2": 8.55, "resistivity_times_mean_free_path_along_worst_axis_1e-16_ohm_m2": 13.8}, "structure": {"cell": {"a": 2.841, "c": 8.241}, "sites": [["Pt", "1a", 0, 0, 0], ["Ag", "1b", 0, 0, 0.5], ["Ag", "2h", 0.5, 0.5, 0.2448]], "relaxed_in": "r²SCAN", "starting_structure": "a calculated one from the Alexandria database"}, "ground_state": {"method": "r²SCAN", "program": "dft", "energy_above_hull_meV_per_atom": 34, "magnetic_order": "none"}, "notes_on_the_results": {"notes": ["The plasma frequency is 7.59 eV in the ab plane and 6.44 along c, with a root mean square of 7.22. On their own k-mesh, these sums have 0.34 states per eV and atom at the Fermi level.", "The resistivity times λ is 8.55 × 10⁻¹⁶ Ω m² in the ab plane and 13.8 along c, with a harmonic mean of 9.78.", "The remaining notes are on the crystal's structure and ground state.", "Another structure of this formula, one from the Materials Project in space group Pm-3m, lies 7 meV per atom below the crystal."]}, "run_times": {"this_property": ["r²SCAN single point with band energies, 3 runs (4 atoms, 726 k-points): from 16 s (bands at 115 k-points) to 22 s (bands at 320 k-points) on 4 vCPUs (Intel Xeon), summing to 56 s.", "BoltzTraP2, band interpolation and Boltzmann transport, 2 runs (4 atoms, 5 bands): 13 s (115 irreducible k-points) and 15 s (288 irreducible k-points) on 4 vCPUs (AMD EPYC).", "Together these used 5.6 vCPU-minutes."]}}